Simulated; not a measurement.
{"formula": "RuIn3", "space_group": "P4_2/mnm", "property": "surface energy and band edges", "of": {"face": "(0 0 1)", "terminations": ["RuIn, with In at 1.73 Å beneath it as cut", "In, with In at 0.20 Å beneath it as cut"]}, "method": {"name": "r²SCAN on a slab, with HSE06 for the band edges that are marked so", "program": "dft", "known_error": "In our tests on ten faces, ionisation energies were on average 0.4 eV off in HSE06 and 0.8 in r²SCAN, and up to 1.1 and 1.7 too low (MgO), and seven faces' affinities 0.3 and 0.4 eV off on average, and up to 0.9 and 1.2; the surface energy is untested."}, "notes": ["The band edges given are the crystal's own.", "The surface stress is rough: in our test on one face of a metal, it went from 0.8 to 1.9 N/m with the mesh and the thickness.", "The cut breaks 20.3 In–In (3.17 to 3.45 Å) and 12.2 Ru–In (2.69 to 2.78 Å) bonds per nm², for the two new faces together.", "The slab's two sides differ, so its energy and stress are their means, and any pair of numbers is in the order of the terminations.", "The slab is bare and stoichiometric. A learned potential (PET-OMat) chose its cut and starting positions, from which r²SCAN relaxed it, with its middle held. A reconstruction may have been missed.", "The remaining notes are on the crystal's structure and ground state.", "In an intermetallic compound, boride, carbide or silicide of a transition metal, the gap in r²SCAN can be too wide as well as too narrow."], "caution": "Some of these results are doubtful; see the notes after them.", "values": {"mean_surface_energy_J_per_m2": 1.29, "ionisation_energy_eV": [4.46, 3.89], "electron_affinity_eV": [4.07, 3.5], "ionisation_energy_hse06_eV": [4.44, 3.91], "electron_affinity_hse06_eV": [3.87, 3.35], "work_function_eV": [4.23, 3.66], "mean_tensile_surface_stress_averaged_over_directions_N_per_m": 0.8, "outer_atoms_move_out_from_slab_middle_A": [{"Ru": -0.15, "In": 0.18}, {"In": -0.23}]}, "structure": {"cell": {"a": 7.022, "c": 7.297}, "sites": [["Ru", "4f", 0.156, 0.156, 0], ["In", "4c", 0, 0.5, 0], ["In", "8j", 0.3448, 0.3448, 0.2636]], "relaxed_in": "r²SCAN", "starting_structure": "a calculated one from the Materials Project", "slab": {"atoms": 48, "thickness_A": 21.9, "surface_cell": {"a": 7.02, "b": 7.02, "gamma": 90.0}}}, "ground_state": {"method": "r²SCAN", "program": "dft", "energy_above_hull_meV_per_atom": 0, "magnetic_order": "none"}, "notes_on_the_results": {"notes": ["The slab has no gap, because its faces have states of their own or charge passes between them. Moments or a larger reconstruction could open a gap and lower the energy.", "The band edges in HSE06 rest on its gap for the crystal, of 0.56 eV. In our tests on eight semiconductors of Ru or Ir, HSE06's gaps were 0.3 eV wider than measured on average, and r²SCAN's were the nearer in six.", "HSE06 was run on a mesh that is coarse for a slab with no gap, so its band edges are less sure.", "Another cut of this face gives 1.32 J/m², as the mean of its two sides.", "The remaining notes are on the crystal's structure and ground state.", "The crystal's relaxation began in space group P-4n2 with 16 atoms in the primitive cell, and ended within 0.03 Å of the higher symmetry of space group P4_2/mnm."]}, "run_times": {"this_property": ["The learned potential PET-OMat, first guess at the structure, which DFT may not use (16 atoms): 9 s on 4 vCPUs (AMD EPYC).", "The learned potential PET-OMat, screening and relaxations of candidate slabs, 3 runs (at most 128 atoms): from 63 s (1 face) to 7.2 min (13 faces) on 16 vCPUs (AMD EPYC), summing to 9.9 min.", "r²SCAN single point, 30 runs: from 16 s (32 atoms, 40 k-points) to 8.7 min (160 atoms, 24 k-points, cell with vacuum) on 16 vCPUs, summing to 64 min.", "r²SCAN single point, 6 runs: from 18 s (16 atoms, 80 k-points) to 52 s (32 atoms, 54 k-points) on 4 vCPUs (AMD EPYC), summing to 3.0 min.", "r²SCAN relaxation in a fixed cell, 18 runs (cell with vacuum): from 35 s (32 atoms, 36 k-points, 4 steps) to 9.4 min (160 atoms, 12 k-points, 6 steps) on 16 vCPUs (AMD EPYC), summing to 50 min.", "HSE06 single point with band energies (16 atoms, 54 k-points, bands at 7 k-points): 59 s on 16 vCPUs (AMD EPYC).", "r²SCAN single point with band energies (16 atoms, 54 k-points, bands at 1 k-point): 13 s on 4 vCPUs (AMD EPYC).", "r²SCAN single point with band energies (160 atoms, 24 k-points, bands at 12 k-points, cell with vacuum): 13 min on 16 vCPUs (AMD EPYC).", "HSE06 single point, 3 runs (9 k-points, cell with vacuum): from 10 min (32 atoms) to 2.0 h (48 atoms) on 16 vCPUs (AMD EPYC), summing to 2.4 h.", "HSE06 single point (64 atoms, 6 k-points, cell with vacuum): 1.8 h on 32 vCPUs (AMD EPYC).", "HSE06 single point, unfinished (64 atoms, 6 k-points, cell with vacuum): 5.0 h on 32 vCPUs (Intel Xeon).", "Together these used 294 vCPU-hours.", "These runs were for 6 cuts of its faces together."]}}